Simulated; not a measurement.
{"step": "the O vacancy + H₂ → 2 H on its cations", "site": "a vacancy of O", "place": "0.4 Å into the amorphous Al₂O₃ from interface 2, amorphous In₃GaZn₂O₈ over amorphous Al₂O₃", "stack": "amorphous Al₂O₃ on amorphous In₃GaZn₂O₈", "series": ["the reactions of one O vacancy (at O214, a vacancy of O) in a stack of amorphous Al₂O₃ on amorphous In₃GaZn₂O₈, by the reagent", "the step the O vacancy + H₂ → 2 H on its cations, at the O vacancy of amorphous Al₂O₃ in a stack of amorphous Al₂O₃ on amorphous In₃GaZn₂O₈, by its depth at interface 2, amorphous In₃GaZn₂O₈ over amorphous Al₂O₃", "the O vacancy + H₂ → 2 H on its cations, at the vacancy that O214 leaves in a stack of amorphous Al₂O₃ on amorphous InGa₃Zn₂O₈, and in stacks made from the same glass, by the channel's share of In among In and Ga"], "model": "The clean cell has 270 atoms and is 11.0 × 11.0 Å in the plane. It repeats 15 Å of amorphous In₃GaZn₂O₈ and 12 Å of amorphous Al₂O₃, with no vacuum. The periodic stack has 15 Å of amorphous In₃GaZn₂O₈ and 12 Å of amorphous Al₂O₃, with two abrupt interfaces and no hydrogen. Both glasses were melted and quenched together, with walls to keep their cations from mixing, on the learned potential NEP89, and then annealed on the learned potential PET-MAD, while a restraint kept the layers from polarising along the normal. This one was chosen from 8 that r²SCAN relaxed, by their energies, gaps, built-in fields and odd coordinations. It was quenched as InGaZnO₄, and In then replaced half of the Ga, evenly in depth and on the sites with more neighbours. r²SCAN aged it by keeping whichever of 882 local disturbances lowered it, and relaxed its atoms and its period at a fixed area. The glass rearranged on that replacement, with atoms moving by up to 2.1 Å, so a site may have other neighbours than in the InGaZnO₄ stack. It is one model of many possible local structures.", "method": "Plane-wave PAW DFT in our DFT code, with waves that fade out about a cutoff of 510 eV and end at 561, the one k-point (¼, ¼, ¼) and 0.01 eV of Gaussian smearing. A model of springs sketched routes for this step, with its possible partners and the sides from which they meet. A learned potential followed those, and proposed 3 routes. The meta-GGA r²SCAN took a single point at each one's top, and relaxed the ends of the lowest 2, with all atoms free in a fixed lattice. It ran a climbing-image nudged elastic band of five inner images on 2 of them, and the one with about the lowest top is given, with a preference for the named bonds and for low ends. The screened hybrid HSE06 then relaxed that route's ends and band again. The values in the double range-separated hybrid HISS are single points on HSE06's structures. The values in r²SCAN+rVV10 and the GGA RPBE are single points on r²SCAN's structures. The periodic images of each stage's fitted dipole are removed by this study's own model of layered dielectrics. Every functional's start, top and end were solved with a search for lower electronic states. This is one step at one site of one model, and another mechanism can be lower. The energies have no vibrations, tunnelling or temperature.", "known_errors": "Against 10 measured activation energies of H₂'s reaction with dangling bonds and of the H's loss, with zero-point terms, HSE06 was 0.35 eV off on average (16% of their size). That missed our marks, but beat predicting no change between like cases. The others' mean misses were: HISS 0.36 eV (17%), r²SCAN 0.39 eV (18%). At the Si and Ge of a channel, its barriers counted from H₂ in the gas were on average 0.33 eV too low (21%), and its energies to free an H atom 0.48 eV too high (18%). Some of the measured barriers count from H₂ dissolved in the oxide, which could move that first error by 0.1 eV (6%) either way. Those are all in Si, SiGe, SiC or SiO₂, and no other material's, passivant's or step's energy was checked. In 162 cases drawn at random, a wider search from another seed found a top over 0.1 eV lower in r²SCAN for 11, by up to 1.05 eV (65% of its barrier). In 124 cases, VASP's r²SCAN barrier on the same structures differed by 0.01 eV on average (0.9%). A site alone was relaxed once from the clean stack's structure, with no search for lower forms. ", "notes": ["In HSE06 and r²SCAN the program warned that an end may lie above its minimum, which would make the barrier from it too low.", "In HSE06 the path passes a well of at least 0.67 eV, so it is more than one step, and only one of its tops was climbed.", "In HSE06 the path dips at least 0.67 eV under its start on that side of the top, so the barrier from that dip is higher.", "In HSE06 and r²SCAN the path dips at least 0.19 eV under its end on that side of the top, so the barrier from that dip is higher.", "In r²SCAN the path passes a well of at least 0.89 eV, so it is more than one step, and only one of its tops was climbed.", "In r²SCAN the path dips at least 0.89 eV under its start on that side of the top, so the barrier from that dip is higher.", "The two paths differ in whether In26–O76, O89–Al143, In28–O94 and Al177–H272 change, so some of the functionals' spread may come from that."], "conventions": "The reaction energy is the end's less the start's. Each is this route's own local minimum, with the reactants or the products side by side, and their lowest form can lie well under it. Atoms keep their numbers in the clean stack, but for added ones and the site's own H, which follow those, and z runs across the layers. Each near atom is given in one periodic image, so a bond may cross the cell's edge. An IAO charge is an atom's charge in our DFT code's intrinsic atomic orbitals.", "bonds_in_HSE06": {"broken": ["In26–O76", "In28–Al177", "Zn46–O77", "H271–H272"], "formed": ["In28–H272", "Zn46–O136", "O89–Al143", "O97–Al187", "Al148–H271", "Al165–O222", "Al177–H271"]}, "barrier_eV": {"HSE06": 1.02, "HISS": 1.31}, "reverse_barrier_eV": {"HSE06": 1.11, "HISS": 1.52}, "reaction_energy_eV": {"HSE06": -0.09, "HISS": -0.22}, "agreement_of_the_functionals": {"spread_of_the_barrier": "0.53 eV, or 52% of HSE06's barrier", "all_give_the_reaction_energy_one_sign": true}, "paths": {"HSE06": {"distance_along_it_angstrom": [0.0, 2.66, 4.87, 7.05, 9.06, 11.48, 13.93], "uncorrected_energy_eV": [0.0, -0.07, -0.67, 1.02, -0.27, 0.27, -0.09], "lengths_angstrom": {"In26–O76": [2.41, 2.47, 2.43, 2.25, 2.33, 2.46, 2.75], "In28–Al177": [2.81, 3.23, 3.49, 4.01, 3.33, 3.18, 3.54], "In28–H271": [2.58, 2.2, 2.02, 3.22, 1.99, 2.59, 3.28], "In28–H272": [2.54, 3.24, 3.25, 2.09, 1.83, 1.9, 1.7], "Zn46–O77": [2.1, 2.12, 2.8, 2.87, 2.8, 2.74, 2.85], "Zn46–O136": [2.95, 2.76, 2.13, 2.13, 2.16, 2.19, 2.06], "O89–Al143": [2.52, 2.76, 2.39, 2.21, 2.22, 2.54, 2.21], "O97–Al187": [2.76, 2.9, 2.68, 2.66, 2.71, 2.53, 2.1], "Al148–H271": [5.31, 3.77, 2.53, 2.04, 2.53, 1.66, 1.8], "Al165–O222": [3.09, 3.12, 2.99, 2.89, 3.05, 2.71, 2.1], "Al177–H271": [3.36, 1.65, 1.69, 1.64, 1.7, 1.77, 1.69], "Al177–H272": [2.8, 2.64, 2.65, 2.99, 3.34, 1.78, 2.11], "H271–H272": [0.75, 1.47, 2.44, 2.75, 2.79, 2.07, 2.01]}}}, "electrons_in_HSE06": {"gap of amorphous In₃GaZn₂O₈, eV": 2.26, "start": {"iao_charges": {"H271": 0.03, "H272": 0.04, "Al177": 1.07, "Al148": 1.26, "In28": 0.72}, "localised orbitals over the valence edge of amorphous In₃GaZn₂O₈": [{"eV": 1.18, "spin": "both", "filling": 1.0, "largest_shares": {"In28": 0.27, "Al177": 0.17, "O114": 0.11, "O94": 0.07}}]}, "top": {"iao_charges": {"H271": -0.26, "H272": 0.09, "Al177": 1.2, "Al148": 1.26, "In28": 0.89}, "localised orbitals over the valence edge of amorphous In₃GaZn₂O₈": [{"eV": 1.97, "spin": "both", "filling": 1.0, "largest_shares": {"H272": 0.22, "In28": 0.13, "O93": 0.12, "O76": 0.08}}]}, "end": {"iao_charges": {"H271": -0.27, "H272": -0.17, "Al177": 1.23, "Al148": 1.21, "In28": 1.05}, "localised orbitals over the valence edge of amorphous In₃GaZn₂O₈": [{"eV": 0.12, "spin": "both", "filling": 1.0, "largest_shares": {"H272": 0.2, "H271": 0.17, "O114": 0.1, "O94": 0.07}}]}}, "ends_in_HSE06": {"start": [{"atom": "H271", "bonds_angstrom": {"H272": 0.748}}, {"atom": "H272", "bonds_angstrom": {"H271": 0.748}}, {"atom": "Al177", "bonds_angstrom": {"O222": 1.704, "O194": 1.779, "O267": 1.788, "In28": 2.806}, "bond_angles_degrees": [92.3, 94.9, 103.7, 116.4, 121.3, 121.8]}, {"atom": "Al148", "bonds_angstrom": {"O209": 1.764, "O197": 1.777, "O94": 1.804, "O80": 1.83}, "bond_angles_degrees": [89.6, 95.9, 98.4, 99.8, 127.2, 152.8]}, {"atom": "In28", "bonds_angstrom": {"O114": 2.139, "O76": 2.151, "O77": 2.267, "Al177": 2.806}, "bond_angles_degrees": [76.8, 82.8, 88.8, 111.0, 119.8, 156.9]}], "end": [{"atom": "H271", "bonds_angstrom": {"Al177": 1.693, "Al148": 1.798}, "bond_angles_degrees": [132.9]}, {"atom": "H272", "bonds_angstrom": {"In28": 1.702}}, {"atom": "Al177", "bonds_angstrom": {"H271": 1.693, "O222": 1.736, "O194": 1.782, "O267": 1.808}, "bond_angles_degrees": [89.7, 96.8, 104.0, 117.6, 121.3, 128.9]}, {"atom": "Al148", "bonds_angstrom": {"H271": 1.798, "O209": 1.799, "O197": 1.817, "O94": 1.819, "O80": 1.888}}, {"atom": "In28", "bonds_angstrom": {"H272": 1.702, "O76": 2.025, "O77": 2.052, "O114": 2.052}, "bond_angles_degrees": [88.3, 91.8, 101.8, 113.8, 121.1, 138.0]}]}, "near_atoms_in_HSE06_angstrom": {"start": {"H272": [-0.27, 0.04, -0.28], "O93": [1.18, -1.68, 0.14], "In28": [1.1, 2.16, -0.06], "Zn48": [0.28, -1.06, 1.79], "O76": [1.28, 0.68, 1.49], "O194": [-0.72, 0.57, -2.43], "Al181": [-1.75, 1.6, -1.32], "H271": [-0.72, 0.35, 0.24], "O121": [-1.69, -1.02, 1.79], "O135": [-2.79, 0.5, -0.42], "Ga5": [-2.52, -1.38, 0.08], "Al177": [1.01, 0.94, -2.59], "In26": [2.99, -0.75, 0.56], "O89": [-1.56, -1.88, -1.5], "O114": [-0.83, 2.87, -0.63], "Al160": [-1.67, -0.86, -2.92], "O222": [2.03, -0.37, -2.98], "O97": [1.03, -2.91, -2.57], "O80": [3.99, 1.05, 0.01], "O77": [0.64, 3.71, 1.52], "O69": [3.9, -1.74, -1.11], "O267": [0.77, 2.31, -3.71], "Al148": [4.01, 1.94, -1.59], "Zn46": [-0.75, 4.63, 0.25], "In32": [-4.8, 0.76, 0.13], "O63": [3.04, 2.74, 2.66], "O94": [3.41, 3.51, -0.93], "Zn49": [4.05, 3.1, 0.94], "Al143": [-2.6, -4.18, -1.56], "Al165": [0.44, -2.72, -4.22], "O197": [3.5, 2.17, -3.28], "Al162": [2.9, -0.76, -4.46], "Al152": [2.24, 3.39, -3.71], "O99": [1.58, 4.67, -2.6], "O209": [-5.32, 1.46, -1.84], "O136": [-3.17, 5.11, -1.37], "Al187": [0.08, -5.48, -2.94]}, "top, those over 0.1 Å from the start": {"H272": [0.0, 0.0, 0.0], "O93": [0.79, -1.2, 0.0], "In28": [-0.23, 1.81, 1.01], "Zn48": [0.22, -1.11, 1.92], "O76": [1.38, 0.6, 1.7], "Al181": [-1.75, 1.52, -1.4], "H271": [1.88, 1.45, -1.4], "O121": [-1.77, -1.06, 1.85], "Al177": [1.03, 0.86, -2.67], "In26": [2.87, -0.66, 0.57], "O89": [-1.7, -2.03, -1.6], "O114": [-0.9, 2.87, -0.71], "O222": [1.93, -0.51, -3.14], "O77": [0.46, 3.69, 1.8], "O69": [3.76, -1.7, -1.11], "Al148": [3.87, 1.88, -1.62], "Zn46": [-1.43, 4.61, -0.15], "Zn49": [3.96, 3.01, 0.88], "Al143": [-2.6, -4.04, -1.58], "Al162": [2.9, -0.81, -4.56], "O209": [-5.41, 1.39, -1.87]}, "end, those over 0.1 Å from the start": {"H272": [1.27, 2.19, -1.19], "O93": [1.06, -1.41, 0.01], "In28": [0.7, 2.4, 0.41], "O76": [1.04, 0.8, 1.61], "O194": [-0.65, 0.48, -2.2], "Al181": [-1.83, 1.51, -1.31], "H271": [2.45, 0.67, -1.77], "O135": [-2.8, 0.39, -0.4], "Al177": [1.04, 0.74, -2.71], "O89": [-1.61, -2.06, -1.56], "O114": [-1.16, 2.77, -0.37], "O222": [1.48, -0.76, -3.47], "O97": [1.1, -3.27, -2.56], "O80": [4.0, 0.98, 0.08], "O77": [0.52, 3.92, 1.77], "O69": [3.83, -1.84, -1.19], "Al148": [3.88, 1.75, -1.64], "Zn46": [-1.5, 4.63, -0.1], "O94": [3.41, 3.37, -0.96], "Zn49": [3.99, 3.0, 0.91], "Al143": [-2.54, -4.06, -1.59], "Al165": [0.6, -2.52, -4.2], "Al162": [2.85, -0.87, -4.67], "O209": [-5.38, 1.32, -1.84], "Al187": [0.29, -5.18, -2.9]}}, "run_times": ["r²SCAN relaxation in our DFT code (270 atoms): 64 s on 16 vCPUs (AMD EPYC).", "r²SCAN single point with a search for lower states in our DFT code, 5 runs (269 to 271 atoms): 129 to 347 s each on 16 vCPUs (AMD EPYC).", "sketches of the reaction's routes from a model of springs: 5 s on 2 vCPUs (AMD EPYC).", "searches for saddles and their ends with a learned potential, and not DFT (271 atoms): 70 s on one shared H100.", "r²SCAN single point in our DFT code, 3 runs (271 atoms): 56 to 66 s each on 16 vCPUs (AMD EPYC).", "r²SCAN relaxation of a reaction's end in our DFT code, 7 runs (269 to 271 atoms): 111 to 400 s each on 16 vCPUs (AMD EPYC).", "r²SCAN elastic band in our DFT code, 2 runs (271 atoms): 2,053 to 2,351 s each on 16 vCPUs (AMD EPYC).", "HSE06 relaxation in our DFT code (270 atoms): 32 s on one H200.", "HSE06 single point with a search for lower states in our DFT code (270 atoms): 598 s on 32 vCPUs (AMD EPYC).", "HSE06 relaxation of a reaction's end in our DFT code, 3 runs (269 to 271 atoms): 22 to 35 s each on one H200.", "HSE06 elastic band in our DFT code (271 atoms): 215 s on one H200.", "HSE06 single point with a search for lower states in our DFT code, 4 runs (269 to 271 atoms): 39 to 48 s each on one H200.", "HISS single point with a search for lower states in our DFT code, 4 runs (269 to 271 atoms): 51 to 62 s each on one H200.", "HISS single point with a search for lower states in our DFT code (270 atoms): 909 s on 32 vCPUs (Intel Xeon).", "RPBE single point with a search for lower states in our DFT code, 5 runs (269 to 271 atoms): 131 to 164 s each on 16 vCPUs (AMD EPYC).", "r²SCAN+rVV10 single point with a search for lower states in our DFT code, 5 runs (269 to 271 atoms): 160 to 384 s each on 16 vCPUs (AMD EPYC).", "r²SCAN displacements of hydrogen in our DFT code, 3 runs (271 atoms): 456 to 600 s each on 16 vCPUs (AMD EPYC, Intel Xeon)."]}